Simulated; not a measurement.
{"formula": "Na2Be4(B2O5)(BO3)2", "space_group": "P1", "property": "relaxed structure and ground state", "method": {"name": "r²SCAN+D3", "program": "dft", "in_general": "The crystal is relaxed with density functional theory in a plane-wave PAW code, using r²SCAN+D3, with spin. That is r²SCAN, a meta-GGA functional, with the D3(BJ) correction for dispersion forces. DFT starts from a learned potential's guess (PET-MAD or PET-OMat) where that lies near the starting structure, and from the starting structure too where the guess goes far. A few collinear magnetic orders are tried wherever a moment survives, and the relaxation keeps the starting symmetry unless such an order lowers it. All this is at 0 K, for perfectly ordered crystals, without zero-point energy, spin–orbit coupling or a Hubbard U. D3 adds an attraction between pairs of atoms, whose strength goes by their elements and their numbers of neighbours. It is used with Becke–Johnson damping and without its three-body term. D4 has one, but its pair terms differ too, since they depend on charges and have other fitted numbers. In the binding between layers, chains or molecules, that difference outweighed the triples in about half of 38 crystals that we compared. For some elements the pairs' strength can change abruptly with the number of neighbours, which put steps of up to 75 meV per atom in the energies of their measured crystals as we scaled the cells. Such steps turned up with Cr, Mn, Fe, Co, Ni, Ge, Mo, Tc, Ru, Pd, In, Sn, W, Re, Tl and Pb, though seldom with some of them."}, "values": {"volume_Å3_per_atom": 9.43, "density_g_per_cm3": 2.53, "formation_energy_eV_per_atom": -2.707, "band_gap_eV": 5.7, "least_direct_gap_eV": 5.7, "magnetic_order": "none"}, "structure": {"cell": {"a": 8.817, "b": 12.634, "c": 15.184, "alpha": 90, "beta": 89.99, "gamma": 69.48}, "sites": [["Na", "1a", 0, 0, 0], ["Na", "1a", 0.0089, 0.4991, 0.664], ["Na", "1a", 0.0235, 0.4328, 0.2063], ["Na", "1a", 0.0272, 0.954, 0.5332], ["Na", "1a", 0.1123, 0.5471, 0.9005], ["Na", "1a", 0.123, 0.9865, 0.7625], ["Na", "1a", 0.1288, 0.4681, 0.4375], ["Na", "1a", 0.1841, 0.909, 0.2997], ["Na", "1a", 0.4746, 0.032, 0.7983], ["Na", "1a", 0.5252, 0.4855, 0.9374], ["Na", "1a", 0.5257, 0.9666, 0.2623], ["Na", "1a", 0.5279, 0.4143, 0.4021], ["Na", "1a", 0.623, 0.0014, 0.0391], ["Na", "1a", 0.6274, 0.5156, 0.7023], ["Na", "1a", 0.6472, 0.9609, 0.5082], ["Na", "1a", 0.6546, 0.441, 0.1609], ["Be", "1a", 0.0334, 0.7964, 0.887], ["Be", "1a", 0.0351, 0.265, 0.0614], ["Be", "1a", 0.0444, 0.2742, 0.5513], ["Be", "1a", 0.0641, 0.7386, 0.3932], ["Be", "1a", 0.0975, 0.1896, 0.8894], ["Be", "1a", 0.1022, 0.6899, 0.0552], ["Be", "1a", 0.107, 0.1503, 0.3973], ["Be", "1a", 0.112, 0.6587, 0.5625], ["Be", "1a", 0.2877, 0.3013, 0.8061], ["Be", "1a", 0.3, 0.7787, 0.6367], ["Be", "1a", 0.3089, 0.2544, 0.3091], ["Be", "1a", 0.3142, 0.7719, 0.1466], ["Be", "1a", 0.3313, 0.1829, 0.6461], ["Be", "1a", 0.3335, 0.703, 0.809], ["Be", "1a", 0.3337, 0.1795, 0.1372], ["Be", "1a", 0.3603, 0.6502, 0.3022], ["Be", "1a", 0.5327, 0.2826, 0.0626], ["Be", "1a", 0.5392, 0.7925, 0.898], ["Be", "1a", 0.5461, 0.2535, 0.5552], ["Be", "1a", 0.5509, 0.7559, 0.3898], ["Be", "1a", 0.5893, 0.1932, 0.8956], ["Be", "1a", 0.6059, 0.6703, 0.0519], ["Be", "1a", 0.6106, 0.6788, 0.5614], ["Be", "1a", 0.6188, 0.1459, 0.3877], ["Be", "1a", 0.7902, 0.2948, 0.8115], ["Be", "1a", 0.8065, 0.7634, 0.1478], ["Be", "1a", 0.8073, 0.7876, 0.6379], ["Be", "1a", 0.8161, 0.2524, 0.3063], ["Be", "1a", 0.8276, 0.6994, 0.8051], ["Be", "1a", 0.8346, 0.1659, 0.1385], ["Be", "1a", 0.8358, 0.1912, 0.6476], ["Be", "1a", 0.8555, 0.654, 0.3129], ["B", "1a", 0.0603, 0.2417, 0.7241], ["B", "1a", 0.0714, 0.7266, 0.725], ["B", "1a", 0.0787, 0.1945, 0.2257], ["B", "1a", 0.0832, 0.7088, 0.2247], ["B", "1a", 0.3013, 0.2496, 0.9746], ["B", "1a", 0.3039, 0.4849, 0.0917], ["B", "1a", 0.3109, 0.749, 0.9766], ["B", "1a", 0.3162, 0.9883, 0.9402], ["B", "1a", 0.3187, 0.4592, 0.2592], ["B", "1a", 0.3212, 0.9734, 0.1094], ["B", "1a", 0.3294, 0.9799, 0.6083], ["B", "1a", 0.3316, 0.2029, 0.4747], ["B", "1a", 0.3349, 0.705, 0.4753], ["B", "1a", 0.3403, 0.958, 0.4398], ["B", "1a", 0.3467, 0.4909, 0.7632], ["B", "1a", 0.3514, 0.4585, 0.5932], ["B", "1a", 0.5631, 0.7505, 0.7247], ["B", "1a", 0.5654, 0.2322, 0.7265], ["B", "1a", 0.5739, 0.2069, 0.2242], ["B", "1a", 0.5904, 0.6929, 0.2234], ["B", "1a", 0.7991, -0.0046, 0.8494], ["B", "1a", 0.8079, 0.2391, 0.9758], ["B", "1a", 0.8158, 0.742, 0.9756], ["B", "1a", 0.8167, 0.4733, 0.5177], ["B", "1a", 0.8186, 0.22, 0.4746], ["B", "1a", 0.8199, 0.9891, 0.6818], ["B", "1a", 0.8212, 0.4553, 0.3526], ["B", "1a", 0.826, 0.7207, 0.474], ["B", "1a", 0.835, 0.963, 0.1823], ["B", "1a", 0.84, 0.4913, 0.8484], ["B", "1a", 0.8438, 0.4713, 0.0164], ["B", "1a", 0.8693, 0.947, 0.3509], ["O", "1a", 0.004, 0.7136, 0.1469], ["O", "1a", 0.0121, 0.1758, 0.3028], ["O", "1a", 0.0163, 0.6896, 0.302], ["O", "1a", 0.1857, 0.0192, 0.4177], ["O", "1a", 0.2019, 0.5281, 0.5693], ["O", "1a", 0.2059, 0.2582, 0.7234], ["O", "1a", 0.2073, 0.5613, 0.0349], ["O", "1a", 0.2124, 0.7488, 0.7237], ["O", "1a", 0.214, 0.0604, 0.8821], ["O", "1a", 0.2159, 0.223, 0.2249], ["O", "1a", 0.2173, 0.2659, 0.8972], ["O", "1a", 0.2275, 0.2409, 0.0521], ["O", "1a", 0.2296, 0.7251, 0.2275], ["O", "1a", 0.2291, 0.7602, 0.8979], ["O", "1a", 0.2299, 0.7584, 0.0545], ["O", "1a", 0.2437, 0.724, 0.551], ["O", "1a", 0.2444, 0.2248, 0.5512], ["O", "1a", 0.2446, 0.4761, 0.1765], ["O", "1a", 0.2486, 0.2091, 0.397], ["O", "1a", 0.2476, 0.911, 0.6308], ["O", "1a", 0.2587, 0.4319, 0.7972], ["O", "1a", 0.2578, 0.9779, 0.0241], ["O", "1a", 0.2638, 0.6913, 0.3977], ["O", "1a", 0.2886, 0.3849, 0.3157], ["O", "1a", 0.3054, 0.8973, 0.1677], ["O", "1a", 0.353, 0.0546, 0.6655], ["O", "1a", 0.386, 0.5688, 0.8116], ["O", "1a", 0.3965, 0.0469, 0.1312], ["O", "1a", 0.3966, 0.9706, 0.5237], ["O", "1a", 0.4093, 0.4682, 0.6778], ["O", "1a", 0.4131, 0.5193, 0.283], ["O", "1a", 0.4455, 0.8878, 0.3816], ["O", "1a", 0.4475, 0.382, 0.5364], ["O", "1a", 0.4557, 0.4152, 0.0694], ["O", "1a", 0.4627, 0.2364, 0.9764], ["O", "1a", 0.4696, 0.9239, 0.9176], ["O", "1a", 0.4746, 0.7252, 0.9736], ["O", "1a", 0.4814, 0.7549, 0.8023], ["O", "1a", 0.4868, 0.2267, 0.8042], ["O", "1a", 0.4906, 0.7033, 0.4764], ["O", "1a", 0.4897, 0.2195, 0.1474], ["O", "1a", 0.4969, 0.1786, 0.4751], ["O", "1a", 0.4994, 0.2113, 0.6496], ["O", "1a", 0.4993, 0.7226, 0.6493], ["O", "1a", 0.5069, 0.1829, 0.2995], ["O", "1a", 0.5105, 0.6922, 0.1462], ["O", "1a", 0.5152, 0.6917, 0.3021], ["O", "1a", 0.691, 0.5396, 0.0359], ["O", "1a", 0.6944, 0.0623, 0.909], ["O", "1a", 0.7057, 0.2559, 0.7263], ["O", "1a", 0.7087, 0.7666, 0.7236], ["O", "1a", 0.7222, 0.2191, 0.2246], ["O", "1a", 0.7184, 0.2597, 0.9004], ["O", "1a", 0.7248, 0.016, 0.3829], ["O", "1a", 0.7266, 0.5516, 0.5754], ["O", "1a", 0.7317, 0.2413, 0.0547], ["O", "1a", 0.7343, 0.7523, 0.5491], ["O", "1a", 0.7361, 0.2243, 0.3964], ["O", "1a", 0.736, 0.7472, 0.8975], ["O", "1a", 0.7406, 0.2223, 0.5524], ["O", "1a", 0.74, 0.736, 0.0528], ["O", "1a", 0.745, 0.6945, 0.2235], ["O", "1a", 0.7426, -0.0024, 0.7634], ["O", "1a", 0.7474, 0.7259, 0.3957], ["O", "1a", 0.7461, 0.8963, 0.1658], ["O", "1a", 0.7506, 0.4607, 0.4359], ["O", "1a", 0.7566, 0.4256, 0.821], ["O", "1a", 0.7993, 0.3817, 0.2929], ["O", "1a", 0.8114, 0.9107, 0.6234], ["O", "1a", 0.8475, 0.0387, 0.1217], ["O", "1a", 0.8657, 0.5678, 0.7929], ["O", "1a", 0.902, 0.0588, 0.6624], ["O", "1a", 0.9075, 0.4802, 0.9331], ["O", "1a", 0.9077, 0.5224, 0.3326], ["O", "1a", 0.9128, 0.9554, 0.2631], ["O", "1a", 0.9319, 0.3943, 0.0758], ["O", "1a", 0.9526, 0.9279, 0.8709], ["O", "1a", 0.9712, 0.4064, 0.537], ["O", "1a", 0.9708, 0.7439, 0.9746], ["O", "1a", 0.9726, 0.2138, 0.9743], ["O", "1a", 0.9774, 0.2103, 0.4744], ["O", "1a", 0.9825, 0.8717, 0.4022], ["O", "1a", 0.9833, 0.2406, 0.6464], ["O", "1a", 0.9887, 0.2269, 0.8013], ["O", "1a", 0.9923, 0.6845, 0.4758], ["O", "1a", 0.9968, 0.7259, 0.8039], ["O", "1a", 1.0012, 0.7045, 0.65], ["O", "1a", 1.0039, 0.1922, 0.1469]], "relaxed_in": "r²SCAN+D3", "starting_structure": "a measured one from the Crystallography Open Database", "before_relaxation": {"space_group": "P1", "cell": {"a": 8.844, "b": 12.735, "c": 15.25, "alpha": 89.93, "beta": 89.99, "gamma": 69.72}, "sites": [["Na", "1a", 0, 0, 0], ["Na", "1a", 0.0025, 0.5098, 0.6592], ["Na", "1a", 0.0174, 0.4469, 0.1992], ["Na", "1a", 0.0224, 0.9625, 0.5289], ["Na", "1a", 0.1113, 0.5504, 0.8976], ["Na", "1a", 0.1203, 0.9934, 0.7582], ["Na", "1a", 0.124, 0.4772, 0.4324], ["Na", "1a", 0.1764, 0.9208, 0.2933], ["Na", "1a", 0.472, 0.0388, 0.7917], ["Na", "1a", 0.5167, 0.4963, 0.934], ["Na", "1a", 0.5195, 0.9737, 0.256], ["Na", "1a", 0.5231, 0.4264, 0.3996], ["Na", "1a", 0.6191, 0.0129, 0.0351], ["Na", "1a", 0.6266, 0.5157, 0.694], ["Na", "1a", 0.6404, 0.9753, 0.5073], ["Na", "1a", 0.6527, 0.4481, 0.1559], ["Be", "1a", 0.0294, 0.8028, 0.8827], ["Be", "1a", 0.0321, 0.2748, 0.0568], ["Be", "1a", 0.0405, 0.2827, 0.5473], ["Be", "1a", 0.0571, 0.751, 0.3886], ["Be", "1a", 0.0942, 0.1981, 0.8851], ["Be", "1a", 0.1, 0.6957, 0.051], ["Be", "1a", 0.1042, 0.1602, 0.3929], ["Be", "1a", 0.1083, 0.6684, 0.5578], ["Be", "1a", 0.2859, 0.3081, 0.802], ["Be", "1a", 0.2971, 0.7875, 0.6321], ["Be", "1a", 0.3056, 0.2641, 0.3047], ["Be", "1a", 0.3092, 0.7814, 0.1414], ["Be", "1a", 0.3294, 0.1906, 0.6412], ["Be", "1a", 0.3289, 0.7095, 0.8042], ["Be", "1a", 0.3299, 0.1873, 0.1324], ["Be", "1a", 0.3536, 0.662, 0.2982], ["Be", "1a", 0.5298, 0.2902, 0.0581], ["Be", "1a", 0.5354, 0.7984, 0.8928], ["Be", "1a", 0.5425, 0.2648, 0.5514], ["Be", "1a", 0.5459, 0.7662, 0.3854], ["Be", "1a", 0.5873, 0.201, 0.8906], ["Be", "1a", 0.6022, 0.6788, 0.0479], ["Be", "1a", 0.6065, 0.6871, 0.557], ["Be", "1a", 0.6148, 0.1574, 0.3841], ["Be", "1a", 0.7879, 0.3041, 0.8077], ["Be", "1a", 0.8017, 0.7743, 0.1429], ["Be", "1a", 0.8032, 0.7953, 0.6339], ["Be", "1a", 0.8116, 0.2641, 0.302], ["Be", "1a", 0.8241, 0.706, 0.8007], ["Be", "1a", 0.8313, 0.1758, 0.1346], ["Be", "1a", 0.8325, 0.1986, 0.643], ["Be", "1a", 0.8495, 0.6652, 0.3087], ["B", "1a", 0.0581, 0.2491, 0.7201], ["B", "1a", 0.0668, 0.736, 0.7201], ["B", "1a", 0.0751, 0.2052, 0.2217], ["B", "1a", 0.0776, 0.719, 0.2201], ["B", "1a", 0.2983, 0.2576, 0.9704], ["B", "1a", 0.3018, 0.4925, 0.0885], ["B", "1a", 0.3069, 0.7564, 0.9718], ["B", "1a", 0.3118, 0.9954, 0.9335], ["B", "1a", 0.3141, 0.4692, 0.2566], ["B", "1a", 0.3169, 0.982, 0.1032], ["B", "1a", 0.3259, 0.9886, 0.6025], ["B", "1a", 0.3265, 0.2142, 0.4708], ["B", "1a", 0.3291, 0.7163, 0.4704], ["B", "1a", 0.3363, 0.9676, 0.4331], ["B", "1a", 0.3386, 0.4991, 0.7599], ["B", "1a", 0.3451, 0.4696, 0.5889], ["B", "1a", 0.56, 0.7553, 0.7199], ["B", "1a", 0.5625, 0.241, 0.722], ["B", "1a", 0.5708, 0.2164, 0.22], ["B", "1a", 0.585, 0.7037, 0.2192], ["B", "1a", 0.7959, 0.003, 0.8471], ["B", "1a", 0.8056, 0.2468, 0.9714], ["B", "1a", 0.8122, 0.749, 0.9709], ["B", "1a", 0.8126, 0.482, 0.5125], ["B", "1a", 0.8151, 0.2298, 0.4704], ["B", "1a", 0.8161, 0.9964, 0.678], ["B", "1a", 0.8167, 0.4661, 0.3471], ["B", "1a", 0.8209, 0.7303, 0.4698], ["B", "1a", 0.83, 0.973, 0.179], ["B", "1a", 0.8353, 0.499, 0.8435], ["B", "1a", 0.8389, 0.4804, 0.0116], ["B", "1a", 0.8614, 0.9582, 0.3486], ["O", "1a", 0, 0.7215, 0.1423], ["O", "1a", 0.0072, 0.1879, 0.2985], ["O", "1a", 0.0105, 0.701, 0.2976], ["O", "1a", 0.1843, 0.0297, 0.4107], ["O", "1a", 0.1979, 0.5389, 0.5634], ["O", "1a", 0.2043, 0.2634, 0.7195], ["O", "1a", 0.2068, 0.5687, 0.0318], ["O", "1a", 0.2081, 0.7584, 0.719], ["O", "1a", 0.2094, 0.0693, 0.8768], ["O", "1a", 0.2144, 0.2308, 0.2205], ["O", "1a", 0.2153, 0.273, 0.893], ["O", "1a", 0.2244, 0.2505, 0.0481], ["O", "1a", 0.2242, 0.735, 0.2226], ["O", "1a", 0.2254, 0.768, 0.8933], ["O", "1a", 0.2256, 0.7662, 0.0497], ["O", "1a", 0.2391, 0.735, 0.5465], ["O", "1a", 0.2398, 0.2351, 0.5467], ["O", "1a", 0.2416, 0.4859, 0.1728], ["O", "1a", 0.2447, 0.2201, 0.3927], ["O", "1a", 0.2468, 0.9201, 0.6258], ["O", "1a", 0.2545, 0.4376, 0.7924], ["O", "1a", 0.2555, 0.9848, 0.0178], ["O", "1a", 0.2571, 0.7049, 0.3931], ["O", "1a", 0.285, 0.3937, 0.311], ["O", "1a", 0.2996, 0.9064, 0.1613], ["O", "1a", 0.3532, 0.0625, 0.658], ["O", "1a", 0.3751, 0.5769, 0.8082], ["O", "1a", 0.3909, 0.0552, 0.1254], ["O", "1a", 0.3922, 0.9803, 0.5174], ["O", "1a", 0.4007, 0.4792, 0.6742], ["O", "1a", 0.4037, 0.5311, 0.2819], ["O", "1a", 0.4402, 0.8964, 0.3763], ["O", "1a", 0.4438, 0.3934, 0.5339], ["O", "1a", 0.452, 0.4222, 0.0659], ["O", "1a", 0.46, 0.2443, 0.972], ["O", "1a", 0.4625, 0.9301, 0.9092], ["O", "1a", 0.4704, 0.7326, 0.9692], ["O", "1a", 0.4804, 0.7574, 0.7976], ["O", "1a", 0.4844, 0.235, 0.7996], ["O", "1a", 0.4855, 0.713, 0.4713], ["O", "1a", 0.4882, 0.2256, 0.1429], ["O", "1a", 0.4914, 0.1917, 0.4707], ["O", "1a", 0.4961, 0.2211, 0.645], ["O", "1a", 0.4957, 0.7302, 0.6441], ["O", "1a", 0.5042, 0.1928, 0.2956], ["O", "1a", 0.5056, 0.7025, 0.1416], ["O", "1a", 0.51, 0.7018, 0.2974], ["O", "1a", 0.6881, 0.5491, 0.0326], ["O", "1a", 0.69, 0.071, 0.9044], ["O", "1a", 0.7025, 0.2645, 0.7218], ["O", "1a", 0.7059, 0.7716, 0.7191], ["O", "1a", 0.7174, 0.2304, 0.22], ["O", "1a", 0.7169, 0.267, 0.8955], ["O", "1a", 0.72, 0.0286, 0.382], ["O", "1a", 0.722, 0.5607, 0.5693], ["O", "1a", 0.7288, 0.2491, 0.05], ["O", "1a", 0.7309, 0.7604, 0.5451], ["O", "1a", 0.7321, 0.2351, 0.3921], ["O", "1a", 0.7324, 0.755, 0.8931], ["O", "1a", 0.7364, 0.2334, 0.5482], ["O", "1a", 0.7355, 0.7455, 0.0484], ["O", "1a", 0.7384, 0.7074, 0.2192], ["O", "1a", 0.7413, 0.0055, 0.7604], ["O", "1a", 0.7425, 0.7351, 0.3914], ["O", "1a", 0.745, 0.9058, 0.1601], ["O", "1a", 0.7489, 0.4701, 0.4306], ["O", "1a", 0.753, 0.4337, 0.8154], ["O", "1a", 0.7941, 0.3926, 0.2882], ["O", "1a", 0.806, 0.9188, 0.6212], ["O", "1a", 0.8453, 0.0487, 0.1197], ["O", "1a", 0.8631, 0.5754, 0.7892], ["O", "1a", 0.8957, 0.0671, 0.6572], ["O", "1a", 0.9011, 0.4884, 0.9285], ["O", "1a", 0.9014, 0.5335, 0.3259], ["O", "1a", 0.903, 0.9671, 0.2608], ["O", "1a", 0.9279, 0.4038, 0.0701], ["O", "1a", 0.9465, 0.9344, 0.8699], ["O", "1a", 0.9655, 0.4145, 0.534], ["O", "1a", 0.9684, 0.7486, 0.9699], ["O", "1a", 0.9691, 0.2234, 0.9701], ["O", "1a", 0.9747, 0.2181, 0.4702], ["O", "1a", 0.9746, 0.883, 0.3982], ["O", "1a", 0.9812, 0.247, 0.6426], ["O", "1a", 0.9853, 0.236, 0.7972], ["O", "1a", 0.9874, 0.6957, 0.471], ["O", "1a", 0.9923, 0.7348, 0.799], ["O", "1a", 0.9978, 0.714, 0.645], ["O", "1a", 0.9995, 0.2037, 0.1427]]}}, "measured": ["The calculation began from the structure of COD 4121298 (Journal of the American Chemical Society, 2013, doi:10.1021/ja410543w)."], "notes_on_the_results": {"notes": ["Relaxed Na₂Be₄(B₂O₅)(BO₃)₂: space group P1, 168 atoms in the primitive cell, 9.43 Å³ per atom, 2.53 g/cm³", "Neighbours: Na1 has 7 O (3 at 2.22 to 2.26 and 4 at 2.66 to 3.13 Å) and 2 Be at 2.97 and 3.02 Å [2 more O at 3.24 to 3.31 Å]. Na2 has 7 O at 2.33 to 3.06 Å and 1 Be at 2.92 Å [2 more O at 3.36 to 3.42 Å]. Na3 has 6 O (3 at 2.25 to 2.28 and 3 at 2.61 to 2.76 Å) [1 more O at 3.23 Å]. Na4 has 6 O (5 at 2.34 to 2.55 and 1 at 2.88 Å) [1 more O at 3.24 Å]. Na5 has 7 O (3 at 2.22 to 2.30 and 4 at 2.59 to 2.86 Å) [1 more O at 3.20 Å]. Na6 has 7 O (4 at 2.31 to 2.51 and 3 at 2.87 to 2.91 Å) [2 more O at 3.31 to 3.38 Å]. Na7 has 7 O (5 at 2.31 to 2.64 and 2 at 3.03 to 3.13 Å) and 1 Be at 3.03 Å [3 more O at 3.33 to 3.37 Å]. Na8 has 6 O at 2.25 to 2.55 Å [1 more O at 2.99 Å]. Na9 and Na12 have 6 O at 2.24 to 2.82 Å [more O from 3.21 Å]. Na10 has 7 O at 2.31 to 3.01 Å [3 more O at 3.35 to 3.43 Å]. Na11 has 6 O (3 at 2.30 to 2.35 and 3 at 2.74 to 2.79 Å). Na13 has 6 O at 2.29 to 2.96 Å [2 more O at 3.07 to 3.15 Å]. Na14 has 8 O (3 at 2.22 to 2.24, 3 at 2.59 to 2.78 and 2 at 3.13 to 3.22 Å) and 2 Be at 2.94 and 3.13 Å [1 more O at 3.50 Å]. Na15 has 5 O (3 at 2.18 to 2.22 and 2 at 2.55 to 2.65 Å) [1 more O at 2.98 Å]. Na16 has 8 O (3 at 2.35 and 5 at 2.64 to 2.98 Å) and 1 Be at 2.98 Å [3 more O at 3.49 to 3.58 Å]. Be1 to Be32 have 4 O at 1.56 to 1.69 Å [BeO₄ tetrahedron, angles 104 to 118°]. B1 to B32 have 3 O at 1.35 to 1.41 Å. O1 to O3, O11, O12, O14, O17, O23, O38, O40, O41, O43, O47, O51, O59 to O62, O64, O81, O83 and O88 have 1 B at 1.36 to 1.38 Å and 2 Be at 1.61 to 1.67 Å. O4, O25, O31, O36, O54, O55, O67, O69, O70 and O76 have 1 B at 1.35 to 1.36 Å, 1 Be at 1.58 to 1.59 Å and 2 Na (1 at 2.22 to 2.28 and 1 at 2.52 to 2.79 Å). O5, O9, O20, O28, O32, O34, O48, O65, O72, O74, O77, O78 and O82 have 1 B at 1.35 to 1.36 Å, 1 Be at 1.56 to 1.60 Å and 2 Na at 2.26 to 2.55 Å. O6, O8, O15, O16, O19, O35, O37, O46, O50, O52, O53, O56 and O84 have 1 B at 1.36 to 1.38 Å, 2 Be at 1.61 to 1.67 Å and 1 Na at 2.82 to 3.13 Å. O7, O21, O26 and O33 have 1 B at 1.35 Å, 1 Be at 1.58 to 1.59 Å and 2 Na (1 at 2.22 to 2.26 and 1 at 2.87 to 3.03 Å). O10, O13, O39, O42, O44, O45, O57, O58, O79, O80 and O85 to O87 have 1 B at 1.37 to 1.38 Å, 2 Be at 1.62 to 1.69 Å and 1 Na at 2.46 to 2.74 Å. O18, O22, O29, O30, O63, O66, O73 and O75 have 2 B at 1.39 to 1.41 Å (128 to 137° apart) and 1 Na at 2.18 to 2.32 Å. O24 has 1 B at 1.36 Å, 1 Be at 1.60 Å and 3 Na (1 at 2.34, 1 at 2.62 and 1 at 2.76 Å). O27, O49, O68 and O71 have 1 B at 1.36 to 1.37 Å, 1 Be at 1.59 to 1.60 Å and 3 Na (1 at 2.29 to 2.35 and 2 at 2.59 to 2.88 Å). The shortest Be–Be distance is 2.72 Å, Na–B 2.72 Å, Na–Be 2.89 Å and Na–Na 3.29 Å.", "DFT ends in this structure both from the starting structure and from a learned potential's guess.", "Formation energy: −2.707 eV per atom, from bcc Na (space group Im-3m), hcp Be (space group P6_3/mmc), α-rhombohedral B (space group R-3m) and O₂ molecules.", "Magnetism: no moments survive from a start with parallel spins.", "Band gap (r²SCAN+D3): 5.70 eV, direct, at Γ."]}, "run_times": {"this_calculation": ["The learned potential PET-MAD, first guess at the structure, which DFT may not use (168 atoms): 5.6 min on 4 vCPUs (AMD EPYC).", "r²SCAN+D3 single point, 3 runs (168 atoms): from 99 s (8 k-points, spin-polarised) to 3.2 min (32 k-points) on 16 vCPUs, summing to 6.9 min.", "r²SCAN+D3 relaxation, 2 runs (168 atoms): 57 s (6 k-points, 5 steps) and 74 s (8 k-points, 6 steps) on 16 vCPUs.", "r²SCAN+D3 single point with band energies, 2 runs (168 atoms, 8 k-points): 64 s (bands at 7 k-points) and 4.7 min (bands at 44 k-points) on 16 vCPUs.", "s-dftd3, D3 dispersion energies at several volumes (168 atoms): 2 s on 4 vCPUs (AMD EPYC).", "Together these used 4.3 vCPU-hours."]}}